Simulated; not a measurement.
{"formula": "NaAgCuBr5", "space_group": "C2/c", "property": "orbital make-up of the electronic states", "method": {"name": "r²SCAN+U+rVV10 (U = 3 eV on Cu), with Löwdin's projections of the states", "program": "our DFT code", "known_error": "In our tests on eleven compounds of Cr to Ni, VASP's U, which acts on other orbitals than our DFT code's, gave the d states 1 to 9 points more of the valence edge, in one made the lowest empty state another band's, and moved the d states' centre up by up to 0.4 eV and the anion's p down by up to 0.6 in the five where those were compared, while another choice of orbitals often changes a share by 10 to 60% of itself."}, "notes": ["Our DFT code projects the states on free atoms' orbitals, made orthogonal by Löwdin's method, and our own script averages over energy, so counts and shares are approximate.", "A shell's centre is the mean energy of the middle 80% of its filled states, over all its element's atoms, and its marks are the means around their 10% and 90% points. Its count includes its share of the bonds, so a formally empty shell has one too.", "Energies are from the valence-band top, and states are counted down to −12 eV, or −17 for Br 4p. A shell may have gaps between its marks, so its centre is a mean and needn't be a level. Weight in a distant band can pull a mark far out, and the centre too.", "The U lowers the filled states of the shell that it acts on and raises the empty ones, so these figures depend on its size.", "The shares of the highest filled and the lowest empty state are means over any states that are degenerate with them. Those within 0.3 eV can differ, since a flatter band nearby can outweigh that state.", "The rest of the states lies in shells that aren't named, such as most elements' outer s, or in no orbital, as between the atoms. Most metals' empty p shells aren't projected on, so their neighbours' counts and shares take in part of that weight.", "These states are calculated without spin–orbit coupling, which would split Br 4p.", "The remaining notes are on the crystal's structure and ground state.", "In our tests on five chlorides and bromides, the gap in r²SCAN with a U was up to 1.5 eV too narrow.", "r²SCAN+U+rVV10 can choose the wrong magnetic order, or give one to a crystal that really has none.", "Where Cu is beyond divalent, the gap and the moments can be false: r²SCAN with a U gave both to LaCuO₃, whose films are paramagnetic metals (Wang et al., arXiv:2504.07369, 2025)."], "caution": "The crystal's structure or ground state is in some doubt; see the notes after the results.", "structure": {"cell": {"a": 8.092, "b": 12.556, "c": 9.516, "beta": 112.34}, "sites": [["Na", "4e", 0, 0.3168, 0.25], ["Ag", "4a", 0, 0, 0], ["Cu", "4e", 0, 0.653, 0.25], ["Br", "4e", 0, 0.0806, 0.25], ["Br", "8f", 0.0752, 0.2297, 0.5888], ["Br", "8f", 0.161, 0.4771, 0.9351]], "relaxed_in": "r²SCAN+U+rVV10 (U = 3 eV on Cu)", "starting_structure": "a calculated one from the Alexandria database"}, "values": {"filled_shells": {"Ag 4d": {"electrons_per_atom": 9.6, "centre_eV": -3.51, "lower_mark_eV": -4.8, "upper_mark_eV": -1.6}, "Cu 3d": {"electrons_per_atom": 9.5, "centre_eV": -3.3, "lower_mark_eV": -4.4, "upper_mark_eV": -1.4}, "Br 4p": {"electrons_per_atom": 5.5, "centre_eV": -2.04, "lower_mark_eV": -4.4, "upper_mark_eV": -0.5}}, "shares_within_0.3_eV_of_the_valence_band_top_percent": {"Br 4p": 77, "Ag 4d": 14, "Cu 3d": 7, "the rest": 2}, "shares_within_0.3_eV_of_the_conduction_band_bottom_percent": {"Br 4p": 66, "Ag 4d": 18, "Cu 3d": 13, "the rest": 3}, "shares_of_the_highest_filled_state_percent": {"Br 4p": 74, "Ag 4d": 21, "Cu 3d": 3, "the rest": 2}, "shares_of_the_lowest_empty_state_percent": {"Br 4p": 70, "Ag 4d": 26, "Cu 3d": 1, "the rest": 3}}, "ground_state": {"method": "r²SCAN+U+rVV10", "program": "our DFT code", "energy_above_hull_meV_per_atom": 81, "magnetic_order": "antiferromagnetic"}, "notes_on_the_results": {"notes": ["The remaining notes are on the crystal's structure and ground state.", "The electrons with a U may settle in several states, and this is the lowest that a search found in this cell."]}, "run_times": {"this_property": ["Our DFT code, r²SCAN+U+rVV10 single point with density of states (32 atoms, 48 k-points, 280-point k-mesh for the density of states, spin-polarised): 8.7 min on 16 vCPUs (Intel Xeon)."]}}